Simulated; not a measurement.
{"formula": "La2EuRhPt2Pb3", "space_group": "Amm2", "property": "electric field gradients and quadrupole couplings", "method": {"name": "r²SCAN", "program": "dft", "known_error": "These runs use the DFT code's usual PAW data, as the ground state did."}, "notes": ["The gradients are for atoms at rest. Vzz is the tensor's principal value of largest size. A coupling is the size of eQVzz/h, for the isotope's tabulated quadrupole moment Q (Stone, IAEA, INDC(NDS)-0833, 2021). A site's number counts its element's sites in the structure's order.", "Spin–orbit coupling is left out, which can move the gradients at and beside Eu, Pt and Pb. In our tests it moved some heavy elements' by next to nothing, and Bi's in Bi₂Se₃ by over half.", "We haven't compared a gradient at Eu with measurement, so the known error doesn't cover it.", "We haven't compared a gradient at Pt, Pb1 and Pb2 with measurement, so the known error doesn't cover it.", "The gradients are those of the magnetic state, whose order, uneven filling of the orbitals or slight distortion can give a site a gradient or an asymmetry that the structure's symmetry forbids. Where it makes a site's atoms differ, the largest is given. An NQR line leaves out the hyperfine field of that order, which would split it.", "The remaining notes are on the crystal's structure and ground state.", "r²SCAN puts Eu's filled 4f levels too high, which narrows the gap of a compound of divalent Eu or closes it, and its volume can be 5% too small.", "r²SCAN can choose the wrong magnetic order in a metal."], "caution": "Some of these results are doubtful; see the notes after them.", "structure": {"cell": {"a": 4.061, "b": 13.72, "c": 7.898}, "sites": [["La", "4d", 0, 0.2064, 0], ["Eu", "2a", 0, 0, 0.3828], ["Rh", "2a", 0, 0, 0.8011], ["Pt", "4e", 0.5, 0.1715, 0.2899], ["Pb", "2b", 0.5, 0, 0.0517], ["Pb", "4e", 0.5, 0.1227, 0.6651]], "relaxed_in": "r²SCAN", "starting_structure": "a calculated one from the Open Quantum Materials Database"}, "values": {"sites": {"La": {"Vzz_1e21_V_per_m2": -3.14, "asymmetry": 0.36, "isotope": "139La", "quadrupole_coupling_size_MHz": 15.6, "highest_NQR_line_MHz": 3.31}, "Eu": {"Vzz_1e21_V_per_m2": 3.06, "asymmetry": 0.17, "isotope": "151Eu", "quadrupole_coupling_size_MHz": 66.7, "highest_NQR_line_MHz": 19.9}, "Rh": {"Vzz_1e21_V_per_m2": 7.27, "asymmetry": 0.17}, "Pt": {"Vzz_1e21_V_per_m2": 38.8, "asymmetry": 0.18, "Vzz_axis": "along a"}, "Pb1": {"Vzz_1e21_V_per_m2": 13.1, "asymmetry": 0.33}, "Pb2": {"Vzz_1e21_V_per_m2": 11.6, "asymmetry": 0.9}}}, "ground_state": {"method": "r²SCAN", "program": "dft", "energy_above_hull_meV_per_atom": 0, "magnetic_order": "antiferromagnetic", "kind_of_order_is_decided_in_this_method": false}, "notes_on_the_results": {"notes": ["By Löwdin's projections in the DFT code, Pt's d orbitals hold 9.05 electrons, and dxy + dx²−y² − (dxz + dyz)/2 − dz² is +0.01, with z along the axis of Vzz. These counts move charge from anions to cations, so they compare only between sites with like neighbours, and to about 0.03 electron. A positive imbalance makes Vzz more positive, but uneven p orbitals, which aren't counted, often outweigh it.", "The gradient at Pt is what is left of large parts that cancel.", "At La, Eu, Rh, Pb1 and Pb2, a coarser mesh of k-points may change the gradient by up to a quarter, or by 0.04 × 10²¹ V/m² where it is small.", "Where the asymmetry is near 1, Vzz's sign and axis say little.", "The remaining notes are on the crystal's structure and ground state.", "The magnetic order is undecided, since the lowest states are too close to rank with confidence."]}, "run_times": {"this_property": ["r²SCAN single point with electric field gradients (18 atoms, 432 k-points, spin-polarised): 9.3 min on 16 vCPUs (Intel Xeon).", "r²SCAN single point with electric field gradients on a coarser k-mesh as a check (18 atoms, 200 k-points, spin-polarised): 3.2 min on 16 vCPUs (Intel Xeon).", "r²SCAN single point (18 atoms, 240 k-points, spin-polarised): 7.2 min on 16 vCPUs (Intel Xeon).", "Together these used 5.2 vCPU-hours."]}}